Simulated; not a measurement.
{"formula": "CsCrSnCl6", "space_group": "P312", "property": "relaxed structure and formation energy", "method": {"name": "r²SCAN+U+rVV10 (U = 1 eV on Cr)", "program": "dft", "known_error": "On oxides and halides with a U in our tests, it missed measured formation enthalpies by 0.03 eV per atom and volumes by 2% on average. Its competing phases and elements may have used any of our builds. Put on one zero, their energies agreed within 0.13 meV per atom in nine of ten, but about one magnetic run in fifty ended in another state."}, "notes": ["A learned potential took the relaxation's first steps, and DFT finished it. No distortion of lower symmetry was looked for, except any that an order of spins or orbitals brings, so the crystal may be unstable against one.", "The values with spin–orbit coupling rest on a further run, with no atom moved and the spins started along c. All the others leave it out.", "The hull is built from a list of measured and predicted phases of these elements, in the same method. Most of those were relaxed by a learned potential and then loosely by DFT, which in a few left the potential's cell as it was.", "The energies of the metals with a U, and of O₂, F₂ and Cl₂, each have a shift that is fitted to measured formation enthalpies.", "The formation energy is relative to bcc Cs, Cr's fitted energy, grey Sn and Cl₂'s fitted energy.", "Our list of phases has no other structure of this formula, so none was compared.", "Its gap is called direct or indirect in the zone of the magnetic cell, which is twice as large as the crystal's primitive cell and folds its bands.", "In our tests on five chlorides and bromides, the gap in r²SCAN with a U was up to 1.5 eV too narrow.", "r²SCAN+U+rVV10 can choose the wrong magnetic order, or give one to a crystal that really has none."], "structure": {"cell": {"a": 6.844, "c": 7.421}, "sites": [["Cs", "1a", 0, 0, 0], ["Cr", "1d", "1/3", "2/3", 0.5], ["Sn", "1f", "2/3", "1/3", 0.5], ["Cl", "6l", 0.0507, 0.3903, 0.3124]], "relaxed_in": "r²SCAN+U+rVV10 (U = 1 eV on Cr)", "before_relaxation": {"source": "a calculated one from the Alexandria database", "space_group": "P312", "cell": {"a": 6.96, "c": 7.55}, "sites": [["Cs", "1a", 0, 0, 0], ["Cr", "1d", "1/3", "2/3", 0.5], ["Sn", "1f", "2/3", "1/3", 0.5], ["Cl", "6l", 0.0519, 0.3958, 0.3153]]}}, "values": {"formation_energy_eV_per_atom": -1.49, "energy_above_hull_meV_per_atom": 82, "band_gap_eV": 1.85, "gap_is_direct": false, "least_direct_gap_eV": 1.86, "density_g_per_cm3": 2.85, "volume_Å3_per_atom": 33.45, "magnetic_order": "antiferromagnetic", "kind_of_order_is_decided_in_this_method": true, "net_moment_μB_per_formula_unit": 0.0, "formation_energy_with_spin_orbit_eV_per_atom": -1.486, "band_gap_with_spin_orbit_eV": 1.84, "dimensions_of_bonding": 3, "is_polar": false, "nearest_neighbours_Å": {"Cr–Cl": 2.37, "Sn–Cl": 2.82, "Cs–Cl": 3.42}, "neighbours": {"Cs": "6 Cl at 3.42 Å [CsCl₆ octahedron, angles 79 to 108°]", "Cr": "6 Cl at 2.37 Å [CrCl₆ octahedron]", "Sn": "6 Cl at 2.82 Å [SnCl₆ octahedron, angles 73 to 98°]", "Cl": "1 Cr at 2.37 Å, 1 Sn at 2.82 Å (Cr–Cl–Sn 99°) and 1 Cs at 3.42 Å"}, "shortest_distances_of_other_pairs_Å": {"Cr–Sn": 3.95}, "lowest_mixture_of_other_formulas": [{"formula": "Cs3Cr2Cl9", "space_group": "P6_3/mmc", "share_of_atoms": 0.518, "formation_energy_eV_per_atom": -1.889, "structure_is_from": "the Materials Project"}, {"formula": "SnCl2", "space_group": "Pnma", "share_of_atoms": 0.333, "formation_energy_eV_per_atom": -1.144, "structure_is_from": "the Materials Project"}, {"formula": "CrCl3", "space_group": "R-3", "share_of_atoms": 0.148, "formation_energy_eV_per_atom": -1.428, "structure_is_from": "the Materials Project"}], "energy_above_that_mixture_meV_per_atom": 82}, "notes_on_the_results": {"notes": ["Through its 6 Cl, Cr shares edges with 3 Sn. Through its 6 Cl, Sn shares edges with 3 Cr. That count leaves out Cs.", "Occupations of the d shells' natural orbitals, out of 1 for each spin, with U = 1 eV on Cr: Cr, majority 0.98 × 3, 0.36 × 2 and minority 0.25 × 2, 0.09 × 3."]}, "run_times": {"relaxation_and_ground_state": ["The learned potential PET-OMat, first guess at the structure, which DFT may not use (9 atoms): 6 s on 4 vCPUs (AMD EPYC).", "r²SCAN+U+rVV10 single point, 4 runs (9 atoms, spin-polarised): from 12 s (48 k-points) to 34 s (150 k-points) on 4 vCPUs (Intel Xeon), summing to 75 s.", "r²SCAN+U+rVV10 single point, 5 runs (spin-polarised): from 6 s (18 atoms, 32 k-points, light settings) to 32 s (18 atoms, 96 k-points) on 16 vCPUs, summing to 71 s.", "r²SCAN+U+rVV10 relaxation (9 atoms, 48 k-points, spin-polarised, 5 steps): 10 s on 16 vCPUs (Intel Xeon).", "r²SCAN+U+rVV10 single point (9 atoms, 48 k-points, light settings): 17 s on 4 vCPUs (Intel Xeon).", "r²SCAN+U+rVV10 single point with band energies, 3 runs (18 atoms, spin-polarised): from 17 s (12 k-points, bands at 13 k-points) to 76 s (96 k-points, bands at 48 k-points) on 16 vCPUs (Intel Xeon), summing to 2.6 min.", "r²SCAN+U+rVV10+SOC single point with band energies (18 atoms, 12 k-points, bands at 13 k-points): 40 s on 16 vCPUs (Intel Xeon).", "Together these used 81 vCPU-minutes."]}}